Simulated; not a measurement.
{"formula": "LaY3Ru", "space_group": "P-1", "property": "Bader charges", "method": {"name": "r²SCAN, with Bader's analysis of the density", "program": "our DFT code", "known_error": "In our tests on over 100 crystals, our DFT code's and VASP's mean charges of an element differed by 0.01 e in the median, and by about 0.3 e at most, in perchlorates, where our DFT code's match a calculation with all the electrons."}, "notes": ["Sites are numbered by element in the order of the structure's list, and are given only where an element's atoms differ by 0.05 e or more.", "A Bader charge is not an oxidation state: in a salt it's usually smaller, and in an alloy it also counts how the atoms share the space.", "Our own script averages the atoms' charges, and gives any maximum of the density on a bond between two like atoms of a non-metal or metalloid to those atoms.", "Electrons between the atoms, as in an electride, count as an atom's unless the density has a maximum there."], "caution": "The crystal's structure or ground state is in some doubt; see the notes after the results.", "values": {"mean_charges_e": {"La": 0.45, "Y": 0.73, "Ru": -2.56}, "charges_of_unlike_sites_e": {"Y1": 0.67, "Y2": 0.82, "Y3": 0.69}, "mean_basin_volumes_Å3": {"La": 34.6, "Y": 27.9, "Ru": 35.4}, "electrons_outside_the_atoms_per_formula_unit": 0.07}, "structure": {"cell": {"a": 6.918, "b": 7.236, "c": 7.33, "alpha": 64, "beta": 89.42, "gamma": 71.6}, "sites": [["La", "2i", 0.2212, 0.2541, 0.4208], ["Y", "2i", 0.1813, 0.7946, 0.8983], ["Y", "2i", 0.2822, 0.7373, 0.3935], ["Y", "2i", 0.3073, 0.2733, 0.9376], ["Ru", "2i", 0.4707, 0.4376, 0.2268]], "relaxed_in": "r²SCAN", "starting_structure": "a calculated one from the Alexandria database"}, "ground_state": {"method": "r²SCAN", "program": "our DFT code", "energy_above_hull_meV_per_atom": 60, "magnetic_order": "ferromagnetic", "kind_of_order_is_decided_in_this_method": false}, "notes_on_the_results": {"notes": ["The density has maxima away from the nuclei, whose 0.07 electrons per formula unit belong to no atom.", "The remaining notes are on the crystal's structure and ground state.", "The magnetic order is undecided, since the lowest states are too close to rank with confidence. DFT often gives a metal weak moments that the real one lacks, so this one's may not be real."]}, "run_times": {"this_property": ["Our DFT code, r²SCAN single point with Bader charges, 2 runs (10 atoms, 294 k-points, spin-polarised): 2.6 to 5.0 min each on 16 vCPUs (Intel Xeon)."]}}